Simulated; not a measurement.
{"material": "amorphous SiO₂/largely crystalline HfO₂ with an oxide layer of 75% Sr and 25% Al", "family": "dipole layers between amorphous silica and largely crystalline hafnia", "design": {"dopant": "Al", "codopant": "Sr", "share": 75}, "added_cations_1e14_per_cm2": {"Al": 1.81, "Sr": 5.44}, "method": "Learned potentials made this structure. NEP89 quenched the two films, and PET-MAD relaxed them, and then, with every mass set to 25 u, melted the middle of the stack at 5000 K, held it at 3200 K for 4.5 ps, cooled it to 1400 K in 9 ps and then to 100 K, and relaxed it. r²SCAN at 500 eV (PAW, Γ point, dipole correction) then relaxed it for up to 12 steps, towards 0.12 eV/Å. Atoms tagged 0 stayed where the potentials put them, and those tagged 2 moved as one body. The undoped stacks' and crystalline oxides' values were calculated beforehand in the DFT code, with the same PAW files. A threshold shift is the vacuum step of a blank, which is the same stack with a layer of HfO₂, less this stack's.", "check_against_measurements": "This method missed its check: for six elements, differences between mean shifts were 0.32 V off, where 0.25 was allowed and predicting no change gives 0.44. That supports a large change's direction, and not its size. The other quantities are unchecked. Measured with Al alone, in other stacks: +40 mV for each 10¹⁴/cm² (Suarez-Segovia et al., IEEE Electron Device Letters), and +0.12 V for 0.56 nm of its oxide (Zheng et al., IEEE Transactions on Electron Devices, 2022). Measured with Sr alone, in other stacks: the most negative of five caps of unknown dose (Kirsch et al., Applied Physics Letters, 2008), whose shifts were 0.25 to 0.6 V in size (Sivasubramani et al., VLSI Symposium 2007).", "limits": "There is no silicon channel, gate metal or fixed charge, and the layer was put at the interface by hand. The potentials have no explicit long-range electrostatics. PET-MAD's energies favour large dipoles more than r²SCAN's do, so it probably exaggerates differences between layers. The slab's free faces can set its gap. The melt's height is fixed by an assumed volume for each oxide, which the added thickness mostly repeats.", "note": "This is one small glass. Its step scatters from glass to glass by 0.6 to 1.2 V, depending on the layer, so only the mean of many is a prediction. A state's shares are as the DFT code divides it among the atoms, and another division would give other shares.", "zero_of_the_shifts": "The blank only adds HfO₂ to HfO₂, which should shift nothing, yet its vacuum step lies 0.26 ± 0.05 V from that of the stack with no layer, for an unknown cause. So the zero of these shifts is unsure by about that much, and those from the blank were mostly more negative than the measured ones.", "threshold_shift_of_all_cells_V": {"mean": -0.864, "standard_error": 0.083, "cells": 128, "mean_from_the_stack_with_no_layer": -0.599}, "r2SCAN": {"vacuum_step_hafnia_less_silica_eV": -1.314, "slab_gap_eV": 4.026, "highest_filled_state_shares": {"O": 0.95, "Si": 0.03, "Hf": 0.0, "Al": 0.0, "Sr": 0.02}, "lowest_empty_state_shares": {"O": 0.4, "Si": 0.0, "Hf": 0.6, "Al": 0.0, "Sr": 0.0}, "threshold_shift_V": -1.072, "largest_force_left_eV_per_angstrom": 0.087, "dopants": {"Al": {"effective_coordination_number": 4.74, "oxygen_bond_angstrom": 1.822, "share_of_its_oxygens_on_Si": 0.4, "share_of_its_oxygens_on_Hf": 0.8}, "Sr": {"effective_coordination_number": 4.23, "oxygen_bond_angstrom": 2.501, "share_of_its_oxygens_on_Si": 0.76, "share_of_its_oxygens_on_Hf": 0.29}}, "Si_O_Si_bridges": 39, "oxygens_on_one_Si": 18, "O_O_bonds": 0}, "structure_from_the_learned_potentials": {"cell_angstrom": [10.5, 10.5, 29.0], "elements": "O Si Si Si O O O Si O O O Si Si O Si O Si Si Si O Si O O Si O O O Si Si O O O O O Si O O Si O O Si O O O O Si O O Si O O O O Si O Si O O O Si Si O O Si O O O O O O O O Hf O O Hf O O O O Hf O O Hf Hf O Hf O O O Hf O Hf O O O O O Hf O Hf O O O Hf O O Hf O O Hf Hf O O Hf O O O O Hf Hf O O O O Hf O Hf O O Hf O O O Hf O O O Hf O Hf O O Hf Al O O O O O O O Sr Sr Sr Sr Sr O O Sr Al", "tags": "11100011111001000110111001011001110001011000001100101011000001110010000121212211121221122211111221212111221211112122221122111122221211222222112111111111111111111", "positions_angstrom": [[7.637, 8.434, 14.932], [3.702, 4.005, 11.458], [6.705, 6.988, 9.132], [1.159, 3.825, 5.974], [6.919, 7.622, 5.989], [6.469, 1.469, 6.211], [9.878, 4.313, 9.942], [8.27, 4.355, 10.463], [0.869, 2.145, 16.187], [6.742, 8.994, 12.581], [6.175, 7.923, 10.38], [8.874, 3.632, 6.299], [10.361, 4.846, 8.474], [7.381, 9.687, 17.801], [3.841, 4.795, 5.777], [1.033, 4.197, 7.56], [7.846, 0.888, 6.888], [8.195, 1.147, 9.934], [6.199, 9.394, 11.107], [4.77, 3.497, 5.378], [10.406, 5.305, 14.836], [9.83, 0.829, 10.148], [2.973, 8.083, 10.694], [8.081, 8.376, 6.873], [1.217, 0.791, 8.21], [0.479, 6.53, 14.002], [1.856, 8.238, 7.391], [4.094, 8.133, 15.555], [0.557, 10.463, 9.419], [8.982, 2.022, 6.592], [10.392, 9.069, 8.843], [2.182, 4.566, 11.526], [7.459, 5.62, 9.663], [8.799, 5.412, 15.271], [2.26, 1.358, 7.108], [3.602, 4.779, 7.377], [3.718, 9.927, 8.601], [10.27, 2.244, 14.936], [2.317, 4.683, 5.185], [7.856, 2.719, 10.199], [6.367, 9.159, 14.158], [7.567, 8.204, 8.432], [1.594, 2.268, 5.959], [10.159, 4.002, 5.347], [4.715, 6.122, 5.456], [6.066, 3.047, 6.262], [4.682, 5.029, 12.254], [7.238, 0.181, 10.851], [0.318, 7.854, 7.867], [0.245, 6.421, 8.64], [1.827, 10.392, 10.481], [8.157, 9.908, 6.332], [8.806, 2.373, 15.602], [4.162, 3.597, 8.319], [0.089, 1.116, 13.854], [4.149, 5.172, 16.262], [7.372, 3.883, 5.737], [3.384, 2.216, 7.92], [7.768, 0.681, 8.474], [3.17, 9.232, 7.224], [5.41, 7.195, 6.466], [4.174, 3.936, 9.863], [8.082, 4.563, 12.006], [3.316, 9.533, 10.2], [5.585, 6.609, 7.981], [2.811, 0.039, 6.331], [4.706, 10.06, 11.0], [9.612, 7.793, 6.746], [8.996, 4.578, 7.622], [4.389, 8.449, 6.534], [5.712, 3.369, 7.833], [3.696, 2.497, 12.055], [4.246, 0.02, 23.386], [9.604, 1.839, 20.037], [5.718, 0.021, 22.001], [3.224, 0.258, 19.671], [2.953, 8.777, 23.758], [8.238, 7.019, 21.807], [6.026, 0.156, 14.58], [9.798, 0.2, 18.219], [0.434, 1.828, 18.526], [8.241, 3.52, 21.808], [7.073, 8.766, 20.155], [4.246, 3.52, 23.389], [6.83, 5.273, 22.293], [4.808, 7.328, 19.072], [0.373, 5.328, 18.418], [5.713, 7.021, 21.999], [0.147, 1.77, 23.809], [0.146, 8.771, 23.812], [7.633, 3.934, 16.054], [9.58, 5.283, 19.972], [8.328, 3.456, 19.672], [7.131, 1.69, 20.057], [9.478, 6.771, 17.903], [2.992, 0.021, 21.8], [5.394, 8.769, 23.814], [2.136, 8.794, 20.086], [9.498, 3.52, 23.389], [3.613, 6.532, 15.566], [1.579, 5.275, 22.287], [1.811, 1.88, 20.164], [1.761, 5.248, 20.095], [10.19, 8.81, 16.528], [1.583, 1.772, 22.286], [0.462, 7.024, 21.996], [7.066, 7.129, 18.126], [6.833, 1.77, 22.294], [9.678, 8.704, 19.761], [3.393, 3.874, 15.65], [5.748, 5.492, 18.614], [8.456, 7.005, 19.739], [5.718, 3.521, 22.002], [7.096, 5.32, 20.159], [1.582, 8.773, 22.285], [0.467, 0.022, 21.996], [0.144, 5.272, 23.812], [5.391, 5.272, 23.815], [0.75, 5.055, 16.268], [3.178, 3.594, 19.648], [9.496, 7.021, 23.389], [8.244, 0.014, 21.809], [1.587, 7.091, 18.251], [6.476, 3.544, 14.617], [3.776, 5.114, 17.872], [8.344, 0.05, 19.666], [2.99, 3.523, 21.805], [9.5, 0.018, 23.388], [8.204, 5.273, 23.762], [8.207, 1.773, 23.764], [0.623, 8.958, 18.359], [2.95, 5.277, 23.758], [4.108, 2.009, 18.937], [4.439, 5.065, 20.157], [6.831, 8.771, 22.292], [2.986, 7.03, 21.803], [0.465, 3.523, 21.997], [2.954, 1.774, 23.758], [4.243, 7.022, 23.387], [5.394, 1.77, 23.815], [3.018, 6.89, 19.705], [0.152, 3.741, 14.202], [8.204, 8.77, 23.765], [8.329, 8.197, 16.763], [1.822, 3.618, 16.352], [6.997, 3.778, 18.051], [9.702, 3.529, 18.12], [1.751, 3.556, 18.132], [4.855, 9.997, 19.005], [1.841, 0.116, 18.201], [5.137, 8.056, 14.243], [5.042, 8.662, 16.761], [0.629, 9.176, 14.414], [5.899, 2.048, 12.873], [1.126, 2.482, 11.963], [2.712, 6.621, 12.571], [5.424, 0.749, 16.952], [5.774, 5.319, 16.406], [2.809, 8.978, 15.163], [6.629, 5.821, 13.348], [5.899, 8.641, 18.54]]}, "structure_after_r2SCAN": {"cell_angstrom": [10.5, 10.5, 29.0], "elements": "O Si Si Si O O O Si O O O Si Si O Si O Si Si Si O Si O O Si O O O Si Si O O O O O Si O O Si O O Si O O O O Si O O Si O O O O Si O Si O O O Si Si O O Si O O O O O O O O Hf O O Hf O O O O Hf O O Hf Hf O Hf O O O Hf O Hf O O O O O Hf O Hf O O O Hf O O Hf O O Hf Hf O O Hf O O O O Hf Hf O O O O Hf O Hf O O Hf O O O Hf O O O Hf O Hf O O Hf Al O O O O O O O Sr Sr Sr Sr Sr O O Sr Al", "tags": "11100011111001000110111001011001110001011000001100101011000001110010000121212211121221122211111221212111221211112122221122111122221211222222112111111111111111111", "positions_angstrom": [[7.28, 8.335, 14.825], [3.525, 4.03, 11.387], [6.692, 7.0, 9.122], [1.159, 3.825, 5.974], [6.919, 7.622, 5.989], [6.469, 1.469, 6.211], [9.855, 4.325, 9.945], [8.241, 4.373, 10.458], [0.577, 2.165, 15.947], [6.631, 9.009, 12.523], [6.116, 7.95, 10.331], [8.874, 3.632, 6.299], [10.361, 4.846, 8.474], [7.036, 9.783, 17.586], [3.841, 4.795, 5.777], [1.033, 4.197, 7.56], [7.846, 0.888, 6.888], [8.176, 1.159, 9.93], [6.139, 9.42, 11.05], [4.77, 3.497, 5.378], [10.08, 5.299, 14.571], [9.811, 0.827, 10.135], [2.962, 8.082, 10.638], [8.081, 8.376, 6.873], [1.217, 0.791, 8.21], [0.146, 6.516, 13.724], [1.856, 8.238, 7.391], [3.752, 8.199, 15.318], [0.543, 10.465, 9.41], [8.982, 2.022, 6.592], [10.392, 9.069, 8.843], [2.017, 4.605, 11.321], [7.448, 5.642, 9.647], [8.478, 5.356, 14.992], [2.26, 1.358, 7.108], [3.602, 4.779, 7.377], [3.718, 9.927, 8.601], [9.987, 2.24, 14.693], [2.317, 4.683, 5.185], [7.857, 2.728, 10.192], [6.077, 9.145, 14.047], [7.567, 8.204, 8.432], [1.594, 2.268, 5.959], [10.159, 4.002, 5.347], [4.715, 6.122, 5.456], [6.066, 3.047, 6.262], [4.454, 5.044, 12.242], [7.198, 0.196, 10.825], [0.318, 7.854, 7.867], [0.245, 6.421, 8.64], [1.799, 10.383, 10.474], [8.157, 9.908, 6.332], [8.53, 2.352, 15.366], [4.162, 3.597, 8.319], [-0.216, 1.114, 13.607], [3.82, 5.232, 16.01], [7.372, 3.883, 5.737], [3.384, 2.216, 7.92], [7.768, 0.681, 8.474], [3.17, 9.232, 7.224], [5.41, 7.195, 6.466], [4.169, 3.936, 9.858], [8.003, 4.609, 11.986], [3.282, 9.544, 10.186], [5.585, 6.609, 7.981], [2.811, 0.039, 6.331], [4.655, 10.112, 10.985], [9.612, 7.793, 6.746], [8.996, 4.578, 7.622], [4.389, 8.449, 6.534], [5.712, 3.369, 7.833], [3.442, 2.52, 11.973], [3.924, 0.068, 23.136], [9.276, 1.894, 19.764], [5.396, 0.069, 21.751], [2.893, 0.317, 19.429], [2.631, 8.825, 23.508], [7.916, 7.067, 21.557], [5.75, 0.144, 14.458], [9.489, 0.236, 17.974], [0.11, 1.877, 18.258], [7.919, 3.568, 21.558], [6.736, 8.81, 19.912], [3.924, 3.568, 23.139], [6.508, 5.321, 22.043], [4.466, 7.379, 18.815], [0.036, 5.372, 18.16], [5.391, 7.069, 21.749], [-0.175, 1.818, 23.559], [-0.176, 8.819, 23.562], [7.363, 3.894, 15.868], [9.263, 5.316, 19.734], [7.997, 3.498, 19.421], [6.801, 1.731, 19.812], [9.115, 6.757, 17.641], [2.67, 0.069, 21.551], [5.072, 8.817, 23.564], [1.806, 8.855, 19.83], [9.176, 3.568, 23.14], [3.269, 6.6, 15.337], [1.257, 5.322, 22.037], [1.476, 1.935, 19.911], [1.431, 5.29, 19.84], [9.911, 8.832, 16.293], [1.261, 1.82, 22.036], [0.14, 7.071, 21.746], [6.727, 7.206, 17.891], [6.511, 1.818, 22.044], [9.333, 8.727, 19.457], [3.05, 3.951, 15.381], [5.412, 5.55, 18.354], [8.122, 7.026, 19.499], [5.396, 3.569, 21.752], [6.76, 5.371, 19.902], [1.26, 8.821, 22.035], [0.145, 0.07, 21.746], [-0.178, 5.32, 23.562], [5.069, 5.32, 23.565], [0.418, 5.096, 16.012], [2.843, 3.65, 19.396], [9.174, 7.069, 23.139], [7.922, 0.062, 21.559], [1.246, 7.135, 18.009], [6.15, 3.444, 14.518], [3.438, 5.156, 17.619], [8.013, 0.09, 19.412], [2.668, 3.571, 21.555], [9.178, 0.066, 23.138], [7.882, 5.321, 23.513], [7.885, 1.821, 23.514], [0.337, 9.026, 18.111], [2.628, 5.324, 23.508], [3.769, 2.067, 18.686], [4.11, 5.121, 19.9], [6.509, 8.819, 22.042], [2.664, 7.078, 21.553], [0.143, 3.571, 21.747], [2.632, 1.821, 23.508], [3.921, 7.07, 23.137], [5.072, 1.818, 23.565], [2.684, 6.932, 19.454], [-0.108, 3.733, 13.972], [7.882, 8.818, 23.515], [8.043, 8.278, 16.608], [1.492, 3.667, 16.092], [6.645, 3.793, 17.827], [9.346, 3.578, 17.84], [1.414, 3.604, 17.871], [4.516, 10.051, 18.772], [1.536, 0.182, 17.94], [4.8, 8.107, 14.007], [4.691, 8.73, 16.525], [0.293, 9.177, 14.138], [5.62, 1.966, 12.759], [0.93, 2.538, 11.807], [2.5, 6.633, 12.486], [5.117, 0.864, 16.77], [5.443, 5.381, 16.157], [2.47, 9.03, 14.897], [6.423, 5.841, 13.263], [5.553, 8.7, 18.293]]}, "run_times": ["melt and quench of 2 cells with the learned potential PET-MAD, 64 runs (161 atoms): 2,512 to 5,317 s each on 4 vCPUs (AMD EPYC, Intel Xeon).", "r²SCAN relaxation, 128 runs (161 atoms): 124 to 1,238 s each on 16 vCPUs (AMD EPYC, Intel Xeon).", "HSE06 single point, 4 runs (161 atoms): 548 to 778 s each on 16 vCPUs (AMD EPYC, Intel Xeon)."]}